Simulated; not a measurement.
{"formula": "Al3BN4", "space_group": "Cm", "property": "core-level shift in X-ray photoemission", "of": {"line": "Al 2p", "reference": "aluminium, in space group 225"}, "method": {"name": "r²SCAN without spin–orbit coupling, with a core electron taken out of one atom in a supercell of 72 atoms, and the valence electrons relaxed (ΔSCF). Our own script subtracts the reference crystal's result", "program": "VASP 6.6.1, with our DFT code and pydefect 0.10.1 for a charged supercell's images", "known_error": "In our tests on 31 lines of mostly covalent crystals with a gap and no oxygen or halogen, it missed the measured shifts by 0.3 eV on average, usually too high, and by about 0.9 in diamond, AlN and ZnS, while in ionic oxides most shifts were about 1 eV too high."}, "notes": ["The hole leaves the supercell charged. The screening part includes a correction of +0.53 eV for its periodic images, with the electrons' permittivity of 4.4 to 4.5 that our DFT code gives in r²SCAN.", "Counted from the valence band's top, as the known error's measurements of such crystals are too, a shift tells as much of that top as of the atom's charge. Counted from the Fermi level, as most spectra are, the line would lie higher by up to that top's real distance from the conduction band. The top is r²SCAN's, whose error differs between kinds of state, so a small shift between two crystals with unlike tops may be the functional's.", "The sites of Al are numbered as the structure lists them, and a value without a site is the mean over its atoms.", "A positive shift is a higher binding energy than the reference's. The initial-state part is from the level's depth in the ground state, and the screening part is positive where the hole is screened less well than in the reference. Satellites, vibrations and surfaces are left out.", "The level's depth is from the crystal's own cell, and the screening part from two runs of the supercell with the same settings, with the hole and without. There the hole's atom is a species of its own, and the others may have softer PAW files.", "The reference was calculated at its measured structure.", "The remaining notes are on the crystal's structure and ground state.", "The gap in r²SCAN is typically 20 to 30% too narrow, by our tests."], "values": {"binding_energy_from_the_valence_band_top_eV": 71.33, "binding_energy_shift_eV": -1.37, "initial_state_part_eV": -3.21, "screening_part_eV": 1.84, "binding_energy_from_the_valence_band_top_by_site_eV": {"Al1": 71.37, "Al2": 71.43, "Al3": 71.18}, "binding_energy_shift_by_site_eV": {"Al1": -1.33, "Al2": -1.27, "Al3": -1.52}, "initial_state_part_by_site_eV": {"Al1": -3.18, "Al2": -3.09, "Al3": -3.36}, "screening_part_by_site_eV": {"Al1": 1.85, "Al2": 1.82, "Al3": 1.84}, "counted_from": "the valence band's top", "reference_counted_from": "the Fermi level"}, "structure": {"cell": {"a": 10.835, "b": 2.993, "c": 5.17, "beta": 117.64}, "sites": [["Al", "2a", 0, 0, 0], ["Al", "2a", 0.2391, 0, 0.5791], ["Al", "2a", 0.4838, 0, 0.4781], ["B", "2a", 0.7332, 0, 0.0493], ["N", "2a", 0.0495, 0, 0.3857], ["N", "2a", 0.2869, 0, 0.2625], ["N", "2a", 0.5668, 0, 0.8904], ["N", "2a", 0.7998, 0, 0.8281]], "relaxed_in": "r²SCAN", "starting_structure": "an ordered model of a disordered alloy, made by putting other elements into a structure from the Materials Project or the Crystallography Open Database and relaxing it with the learned potential PET-OMat"}, "ground_state": {"method": "r²SCAN", "program": "our DFT code", "energy_above_hull_meV_per_atom": 259, "magnetic_order": "none"}, "run_times": {"this_property": ["Our DFT code, r²SCAN DFPT permittivity and Born charges with their ground state (8 atoms, 135 k-points, 135-point k-mesh for the density and further k-points of its own for the field's response): 6 s on 16 vCPUs (AMD EPYC).", "pydefect, image-charge correction: 1 s on 4 vCPUs (AMD EPYC).", "Its runs, timed or not, include those on its reference."]}}